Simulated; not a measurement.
{"formula": "HfAuSi", "space_group": "Cmcm", "property": "Mössbauer parameters", "of": {"nucleus": "197Au"}, "method": {"name": "r²SCAN", "program": "dft", "known_error": "Those of linear gold(I) were 11 to 38% too small, and those of square-planar gold(III) up to 1.9 mm/s off, most of all where the measured one is near zero."}, "notes": ["Spin–orbit coupling is left out, which can move the gradients at and beside Hf and Au. In our tests it moved some heavy elements' by next to nothing, and Bi's in Bi₂Se₃ by over half.", "Where the asymmetry is near 1, the signs and Vzz's axis say little."], "caution": "The crystal's structure or ground state is in some doubt; see the notes after the results.", "values": {"sites": {"Au": {"isomer_shift_mm_per_s": null, "quadrupole_splitting_mm_per_s": -0.69, "Vzz_1e21_V_per_m2": -5.82, "asymmetry": 0.89, "Vzz_axis": "along b (towards a neighbouring Si)"}}}, "structure": {"cell": {"a": 3.613, "b": 15.045, "c": 3.775}, "sites": [["Hf", "4c", 0, 0.0949, 0.25], ["Au", "4c", 0, 0.2894, 0.25], ["Si", "4c", 0, 0.454, 0.25]], "relaxed_in": "r²SCAN", "starting_structure": "a calculated one from the Alexandria database"}, "ground_state": {"method": "r²SCAN", "program": "dft", "energy_above_hull_meV_per_atom": 72, "magnetic_order": "none"}, "notes_on_the_results": {"notes": ["The parameters are for atoms at rest. Velocities are for the γ ray of 77.3 keV. The splitting has the sign of eQVzz, for the ground level's tabulated quadrupole moment Q of +547 mb (Stone, IAEA, INDC(NDS)-0833, 2021).", "At Au the isomer shift comes out as +2.15 mm/s.", "By Löwdin's projections in the DFT code, Au's d orbitals hold 9.60 electrons, and dxy + dx²−y² − (dxz + dyz)/2 − dz² is +0.07, with z along the axis of Vzz. These counts move charge from anions to cations, so they compare only between sites with like neighbours, and to about 0.03 electron. A positive imbalance makes Vzz more positive, but uneven p orbitals, which aren't counted, often outweigh it.", "The isomer shift is against a source in Pt, from the density at the nucleus by a straight line that is fitted to the measured shifts of 12 sites. It misses those by nearly a fifth of their range, so the shift isn't given as a value.", "The remaining notes are on the crystal's structure and ground state.", "Another structure of this formula, one built by analogy with a form of HfCuSi, in space group Pnma, lies 39 meV per atom below the crystal."]}, "run_times": {"this_property": ["r²SCAN single point with electric field gradients (6 atoms, 3,960 k-points): 83 s on 4 vCPUs (Intel Xeon).", "r²SCAN single point with electric field gradients on a coarser k-mesh as a check (6 atoms, 1,944 k-points): 68 s on 4 vCPUs (Intel Xeon).", "r²SCAN single point (6 atoms, 1,080 k-points): 41 s on 4 vCPUs (Intel Xeon).", "Together these used 13 vCPU-minutes."]}}